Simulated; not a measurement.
{"formula": "ScPd3Au3", "space_group": "R-3", "property": "Bader charges", "method": {"name": "r²SCAN, with Bader's analysis of the density", "program": "our DFT code", "known_error": "In our tests on over 100 crystals, our DFT code's and VASP's mean charges of an element differed by 0.01 e in the median, and by about 0.3 e at most, in perchlorates, where our DFT code's match a calculation with all the electrons."}, "notes": ["A Bader charge is not an oxidation state: in a salt it's usually smaller, and in an alloy it also counts how the atoms share the space.", "Our own script averages the atoms' charges, and gives any maximum of the density on a bond between two like atoms of a non-metal or metalloid to those atoms.", "Electrons between the atoms, as in an electride, count as an atom's unless the density has a maximum there.", "The values leave out spin–orbit coupling."], "structure": {"cell": {"a": 7.544, "c": 14.144}, "sites": [["Sc", "6c", 0, 0, 0.237], ["Pd", "18f", 0.0466, 0.2391, 0.9182], ["Au", "18f", 0.0433, 0.2416, 0.4165]], "relaxed_in": "r²SCAN", "starting_structure": "a calculated one from the Alexandria database"}, "values": {"mean_charges_e": {"Sc": 1.71, "Pd": -0.23, "Au": -0.34}, "mean_basin_volumes_Å3": {"Sc": 10.1, "Pd": 16.6, "Au": 18.8}}, "ground_state": {"method": "r²SCAN", "program": "our DFT code", "energy_above_hull_meV_per_atom": 60, "magnetic_order": "none"}, "run_times": {"this_property": ["Our DFT code, r²SCAN single point with Bader charges (14 atoms, 500 k-points): 36 s on 16 vCPUs (Intel Xeon)."]}}